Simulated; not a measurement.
{"property": "capture of carriers at a defect's level", "host": "α-Al₂O₃", "formula": "Al2O3", "space_group": "R-3c", "defect": "Mg on a site of Al next to Zn on a site of Al", "symbol": "Mg_Al–Zn_Al", "level": "(-1/-2)", "series": ["Capture at the levels of Mg_Al–Zn_Al in α-Al₂O₃", "Capture at the (-1/-2) level of Mg_Al in α-Al₂O₃, alone and with a neighbouring defect", "Capture at the (-1/-2) level of Zn_Al in α-Al₂O₃, alone and with a neighbouring defect"], "method": "Every value is calculated by DFT, and not measured, in our plane-wave PAW DFT code. Each is under its method's name: the screened hybrid HSE06; DD-r²SCAN, which is r²SCAN with a share of 1/ε∞ = 0.322 of unscreened exact exchange; the middle-range hybrid HISS; or plain r²SCAN, whose gap is too narrow. The cell has 190 sites, on r²SCAN's lattice, with one mean-value k-point and smooth cutoffs centred on 510 eV (HSE06 and HISS) and 540 eV (DD-r²SCAN and r²SCAN). Each charge's start came from a search of many sites, shapes and spins in r²SCAN and HSE06, on an earlier build. HSE06 relaxed those starts. To find two states that a downhill path joins, one charge's structure is then given the other charge and relaxed. Each method relaxed both states at those spins, and followed each along the line through the minima, with closed shells kept unpolarised. Lower electronic states were searched for at both minima's structures, and not at the other points. The points take a looser SCF tolerance than the default, which moved a test's energy by under 0.2 meV. Where the carrier leaves its orbital on the defect, the difference of the two curves is extended as a straight line. Levels have Kumagai and Oba's correction (Phys. Rev. B 89, 195205), and count from that method's own band edges. The ions beyond the cell are added, as a second vibration that a point charge displaces, to the relaxation energies, Huang–Rhys factors, light, barriers and cross-sections. Cross-sections follow Alkauskas, Yan and Van de Walle (Phys. Rev. B 90, 075202), on each method's anharmonic curves. All take HSE06's electron–phonon coupling with the bands within 26 meV of the edge, uncorrected for the cell's charge, and a point charge's Sommerfeld factor at HSE06's harmonic mean mass. That analysis is by our own code. There is no spin–orbit coupling, dispersion term, vibrational entropy or narrowing of the gap by vibrations.", "lab_check": {"result": "This kind missed most of the marks that were set before it was compared with measurements. Only its levels passed. The figures are HSE06's, mostly for Si, Ge and GaN, and no gate oxide or silicon nitride was checked.", "levels": "Passed in HSE06 and DD-r²SCAN, and missed in the other two. 55 of 57 were found, and missed by 0.13 eV on average (10% of the gap), and by up to 0.67. DD-r²SCAN's missed by 0.13, HISS's by 0.18 and r²SCAN's by 0.28. Differences within a host missed by 0.14 eV, which is 90% of their mean size, though those over 0.2 eV had the right sign in 93% of pairs. The only three in oxides (Ga₂O₃ and ZnO) were all about 0.4 eV too shallow (34 to 71% of their depth). HSE06's gaps of GaN and AlN are 8% too narrow, and the other hybrids' 5 to 16% too wide. Oxides' gaps may be further off.", "relaxation_energies": "Missed. 20 were too large by 0.17 eV on average (53% of the measured mean), as an offset and not a factor, and the other hybrids' were larger still. In GaN about 0.07 eV of that comes from how the measured ones are defined. Changes within a host were good to 28%, and those over 0.1 eV had the right sign in 96% of pairs. Ten phonon energies were 37% too low, largely as they leave out the ions beyond the cell.", "light": "Missed. All 16 energies were too low, by 0.45 eV on average (17%; DD-r²SCAN's missed by 12% and HISS's by 11%) and by up to 1.3 in ZnO, though changes over 0.2 eV within a host all had the right sign. Ten widths in GaN were within 11% on average, but their order was unreliable.", "cross_sections": "Missed badly. 30 of 44 got a value. The 16 that release under three times their relaxation energy were off by a median factor of 10, and by up to 10⁵. The other 14 were off by a median factor of about 6,000, and by up to 10¹⁰ or more, nearly all too low, as were all 7 at attractive centres.", "barriers": "Missed. The cross-sections' own had a value for only 11, which missed by 0.02 eV on average, or as much as their size. Of the 16 classical barriers on the curves, 8 were under 0.1 eV, and the rest were 0.12 to 2.3 eV. So a high barrier or a small cross-section here doesn't show that the real capture is slow."}, "known_error": "A random sample, of 69 levels of 25 defects, was repeated in HSE06 in a cell about twice as large, at one k-point. In gaps over 2 eV the levels moved by 0.3% of the gap on average, the relaxation energies by 1.5% of their mean and the barriers by 5% of theirs. In narrower gaps those were 1.3%, 7% and 27%, the last mostly in a few cases. Cross-sections typically moved under twofold, but at worst by over 10⁵ (in Ge). By the later, fuller set of those repeats, about one in nine distances between the minima, and one in seven Huang–Rhys factors, moved by 10% or more. Searching 26 crossings in all coordinates changed their barriers by about 20% of their mean, and lowered 5 by over 0.1 eV. In a small cell, VASP's HSE06 repeated 172 sums of the two relaxation energies to 0.3% of their mean in the wider gaps, and to 0.5% in the narrower. In one more it ended in another electronic state, and was 55% higher. A barrier that rests on an extended curve is rough. Searching 61 defects again, with three times the random moves, found a lower state at 7 of their 183 stable charges (4%).", "definitions": "Q is the mass-weighted distance along the straight line from the higher charge's minimum (x = 0) to the lower's (x = 1). A charge's relaxation energy is its energy at the other's structure above its own minimum. Its phonon energy is from the cell's curvature along Q about that minimum, and its Huang–Rhys factor counts the phonons in its relaxation. A barrier on the curves is the least classical energy at which the two states meet, with the carrier at its band's edge. Tunnelling or a crossing off the line can make a real activation energy far lower, and a repulsive centre's field adds to it. Marcus's is (released − λ)²/4λ, for the mean relaxation energy λ, where the two are within twofold. A capture is inverted if it releases more than the final charge's relaxation energy. Light's energies are vertical ones, between the level and that band's edge. They're given where they lie in the gap and both charges keep the carrier on the defect, and don't show that it glows. A width is at half height, for a Gaussian. It takes one vibration along the line for all those in the cell, and so is narrower than they would give wherever soft and stiff ones both take part. A cross-section is for direct capture by many phonons alone, into one final structure, and is the coefficient over √(3kT/m), with the density-of-states mass. It leaves out capture through excited or hydrogen-like states, other vibrations, Auger capture and light, so a real one can be far larger. The carrier is taken to be in its band, though many oxides trap holes by themselves. A host's atom between the sites, with an empty site beside it, has sometimes just swung aside by about 1 Å, with its bonds whole. A small v is a vacancy.", "notes_with_values_in_HSE06_unless_they_name_another_method": ["Some of these results are doubtful; see the notes after them."], "band_gap_eV": {"HSE06": 8.11, "DD-r²SCAN": 10.15, "HISS": 9.45, "r²SCAN": 7.15}, "level_above_valence_band_eV": {"HSE06": 1.7, "DD-r²SCAN": 2.67, "HISS": 2.15, "r²SCAN": 1.36}, "distance_between_the_minima_u½Å": {"HSE06": 1.14, "DD-r²SCAN": 1.62, "HISS": 1.59, "r²SCAN": 1.06}, "longest_move_of_an_atom_Å": {"HSE06": 0.11, "DD-r²SCAN": 0.15, "HISS": 0.15, "r²SCAN": 0.08}, "part_of_each_relaxation_energy_from_ions_beyond_the_cell_eV": 0.39, "states": [{"charge": -1, "net_spin_μB": 1, "structure_in_HSE06": "One Mg lies on a 6-fold site of Al, with 6 O at 1.93 to 2.09 Å. One Zn lies on a 6-fold site of Al, with 6 O at 1.92 to 2.13 Å. Those two atoms are 3.58 Å apart.", "relaxation_energy_eV": {"HSE06": 0.86, "DD-r²SCAN": 1.19, "HISS": 1.16, "r²SCAN": 0.74}, "phonon_energy_meV": {"HSE06": 57, "DD-r²SCAN": 55, "HISS": 55, "r²SCAN": 52}, "Huang_Rhys_factor": {"HSE06": 12.0, "DD-r²SCAN": 18.0, "HISS": 18.0, "r²SCAN": 10.0}}, {"charge": -2, "net_spin_μB": 0, "structure_in_HSE06": "One Mg lies on a 6-fold site of Al, with 6 O at 1.92 to 2.11 Å. One Zn lies on a 6-fold site of Al, with 6 O at 1.95 to 2.21 Å. Those two atoms are 3.54 Å apart.", "relaxation_energy_eV": {"HSE06": 1.01, "DD-r²SCAN": 1.53, "HISS": 1.51, "r²SCAN": 0.83}, "phonon_energy_meV": {"HSE06": 64, "DD-r²SCAN": 62, "HISS": 63, "r²SCAN": 57}, "Huang_Rhys_factor": {"HSE06": 13.0, "DD-r²SCAN": 22.0, "HISS": 21.0, "r²SCAN": 11.0}}], "electron_capture": {"reaction": "Mg_Al–Zn_Al(-1) + e⁻ → Mg_Al–Zn_Al(-2)", "centre": "repulsive", "energy_released_eV": {"HSE06": 6.42, "DD-r²SCAN": 7.48, "HISS": 7.3, "r²SCAN": 5.8}, "barrier_on_the_curves_eV": {"HSE06": "over 2.5", "DD-r²SCAN": "over 2.5", "HISS": "over 2.5", "r²SCAN": "over 2.5"}, "Marcus's_barrier_eV": {"HSE06": "over 2.5", "DD-r²SCAN": "over 2.5", "HISS": "over 2.5", "r²SCAN": "over 2.5"}, "emitted_light_eV": {"HSE06": 5.41, "DD-r²SCAN": 5.95, "HISS": 5.79, "r²SCAN": 4.96}, "its_width_at_0_K_eV": {"HSE06": 0.69, "DD-r²SCAN": 0.79, "HISS": 0.79, "r²SCAN": 0.62}, "absorbed_light_that_frees_the_carrier_eV": {"HSE06": 7.28, "DD-r²SCAN": 8.68, "HISS": 8.46, "r²SCAN": 6.53}, "doubts_on_the_cross_section": "In HSE06 the capture releases over three times its relaxation energy, where one vibration gives far too little, and other routes usually take over. The coupling along the line is very weak, as it is where symmetry forbids it, so other vibrations, or a band just past the edge, may carry the capture.", "direct_multiphonon_cross_section_at_300_K_cm²": {"HSE06": "under 1e-24", "DD-r²SCAN": "under 1e-24", "HISS": "under 1e-24", "r²SCAN": "under 1e-24"}, "in_HSE06": {"coupling_eV_per_u½Å": 0.0027, "coupling_taken_at": "Mg_Al–Zn_Al(-2)", "Sommerfeld_factor_at_300_K": 0.011}}, "hole_capture": {"reaction": "Mg_Al–Zn_Al(-2) + h⁺ → Mg_Al–Zn_Al(-1)", "centre": "attractive", "energy_released_eV": {"HSE06": 1.7, "DD-r²SCAN": 2.67, "HISS": 2.15, "r²SCAN": 1.36}, "barrier_rests_on_an_extended_curve_in": "DD-r²SCAN and r²SCAN", "Marcus's_barrier_eV": {"HSE06": 0.15, "DD-r²SCAN": 0.31, "HISS": 0.12, "r²SCAN": 0.1}, "emitted_light_eV": {"HSE06": 0.83, "DD-r²SCAN": 1.47, "HISS": 0.99, "r²SCAN": 0.62}, "its_width_at_0_K_eV": {"HSE06": 0.59, "DD-r²SCAN": 0.6, "HISS": 0.6}, "absorbed_light_that_frees_the_carrier_eV": {"HSE06": 2.71, "DD-r²SCAN": 4.2, "HISS": 3.66, "r²SCAN": 2.19}, "doubts_on_the_cross_section": "With the coupling at Mg_Al–Zn_Al(-2) instead, HSE06 gives 2.8e-16 cm². A value over 2.0e-14 cm² passes what s-wave scattering allows at 300 K, so it only shows that the capture is very fast.", "direct_multiphonon_cross_section_at_300_K_cm²": {"HSE06": 2.2e-14, "DD-r²SCAN": 3.3e-17, "HISS": 7.8e-15, "r²SCAN": 9.3e-14}, "its_range_among_the_hybrids_in_decades": 2.8, "in_HSE06": {"coupling_eV_per_u½Å": 0.094, "coupling_taken_at": "Mg_Al–Zn_Al(-1)", "Sommerfeld_factor_at_300_K": 31.0, "coefficient_at_300_K_cm³_per_s": 1.8e-07, "cross_section_cm²": {"150 K": 3.7e-14, "450 K": 2e-14}, "its_activation_energy_near_300_K_eV": -0.01}}, "agreement_between_methods": {"the_level_lies": {"in the gap's lower half": "HSE06, DD-r²SCAN, HISS and r²SCAN"}, "the_lower_barrier_on_the_curves_is": {"the hole's": "HSE06, DD-r²SCAN, HISS and r²SCAN"}, "the_electron's_capture_is": {"inverted": "HSE06, DD-r²SCAN, HISS and r²SCAN"}, "the_hole's_capture_is": {"inverted": "HSE06, DD-r²SCAN, HISS and r²SCAN"}, "range_of_λ_among_the_hybrids_as_percent_of_its_mean": 35}, "atoms_in_HSE06": {"orbital_that_takes_the_carrier": "By Löwdin's projections at x = 0.5 and one k-point, which can make like atoms differ, it has 43% on O6 (mostly p), 10% on Zn1 (mostly d), 8% on O1 (mostly p), 8% on O10 (mostly p) and 6% on O8 (mostly p), and 2% on the half of the atoms that is furthest from the defect.", "bonds_and_near_distances_that_change_most_Å_from_-1_to_-2": ["O6–Al1 1.974 → 1.869", "O13–Al2 1.921 → 2.019", "O10–Zn1 2.124 → 2.211", "O6–Al2 1.862 → 1.777", "Al1–O12 1.856 → 1.925", "O6–Mg1 1.979 → 1.915"], "columns": "atom | place at x = 0, in Å from the defect's middle | move to x = 1, in Å | moments at x = 0 and 1, in μB | Bader charges likewise", "nearest_atoms": ["Mg1 | -1.20 0.72 -1.11 | 0.02 -0.06 0.02 | 0.01 0.00 | 1.74 1.74", "Zn1 | 1.20 -0.72 1.11 | -0.03 0.01 0.04 | 0.11 0.00 | 1.44 1.38", "O1 | 2.96 -0.83 1.88 | 0.03 -0.01 0.00 | 0.06 0.00 | -1.59 -1.65", "O2 | -0.42 2.28 -0.29 | 0.00 -0.01 0.00 | 0.00 0.00 | -1.72 -1.72", "O3 | -2.95 0.54 -0.28 | -0.01 0.00 -0.01 | 0.00 0.00 | -1.72 -1.72", "O4 | 0.19 -2.19 1.89 | -0.01 -0.02 0.02 | 0.04 0.00 | -1.61 -1.65", "O5 | 0.40 0.89 1.85 | 0.00 0.04 0.03 | 0.03 0.00 | -1.61 -1.65", "O6 | -0.27 -0.85 -0.37 | 0.02 0.02 0.01 | 0.51 0.00 | -1.22 -1.66", "O7 | -1.93 1.99 -2.55 | -0.01 -0.01 0.00 | 0.00 0.00 | -1.72 -1.72", "O8 | -1.94 -0.63 -2.52 | -0.03 0.01 -0.05 | 0.06 0.00 | -1.68 -1.72", "O9 | 0.32 0.65 -2.55 | 0.00 0.00 0.00 | 0.00 0.00 | -1.72 -1.72", "O10 | 1.98 -2.00 -0.40 | 0.03 -0.03 -0.02 | 0.07 0.00 | -1.62 -1.68", "O11 | 1.91 0.61 -0.40 | 0.03 0.02 0.00 | 0.04 0.00 | -1.65 -1.68", "Al1 | 1.22 -0.69 -1.65 | -0.05 -0.01 0.09 | 0.01 0.00 | 2.59 2.59", "Al2 | -1.22 -2.15 0.58 | 0.06 0.07 -0.06 | 0.01 0.00 | 2.59 2.59", "O12 | 2.87 -0.59 -2.51 | -0.01 0.01 0.01 | 0.00 0.00 | -1.73 -1.73", "O13 | -1.96 -3.38 1.85 | -0.01 0.01 -0.01 | 0.00 0.00 | -1.73 -1.72"]}, "curves_in_HSE06": {"columns": "x | Q in u½Å | the cell's energy in eV above its own minimum, of Mg_Al–Zn_Al(-1) | of Mg_Al–Zn_Al(-2). Brackets mark a point that the curve leaves out, as one charge's electrons are changing their state there or before it, and a dash one that wasn't obtained.", "points": ["-2.19 | -2.49 | 2.608 | 6.074", "-1.62 | -1.85 | 1.407 | 4.124", "-1.08 | -1.22 | 0.607 | 2.601", "-0.53 | -0.61 | 0.146 | 1.431", "0.00 | 0.00 | 0.000 | 0.615", "0.25 | 0.28 | 0.031 | 0.348", "0.50 | 0.57 | 0.122 | 0.156", "0.75 | 0.85 | 0.269 | 0.039", "1.00 | 1.14 | 0.470 | 0.000", "1.47 | 1.67 | 0.982 | 0.144", "1.96 | 2.23 | (1.657) | 0.607", "2.45 | 2.79 | – | 1.409", "2.96 | 3.36 | – | 2.612"]}, "host_crystal": {"primitive_cell_Å": ["-4.7596 0.0000 0.0000", "2.3798 -4.1219 0.0000", "-2.3798 1.3740 4.3321"], "supercell_matrix": [[-2, -3, -1], [0, 2, -1], [3, 0, -1]], "nearest_image_Å": 12.7, "means_over_directions_in_r²SCAN": {"optical_permittivity": 3.1, "static_permittivity": 10.1, "mean_longitudinal_optical_phonon_meV": 108}, "masses_of_one_band_and_valley_in_HSE06": {"electron": {"density_of_states": 0.38, "harmonic_mean": 0.38}, "hole": {"density_of_states": 2.1, "harmonic_mean": 0.9}}}, "notes_on_the_results": {"notes_with_values_in_HSE06_unless_they_name_another_method": ["This Mg_Al–Zn_Al(-2) lies 0.06 eV above the lowest that was found at that charge. The level between the two charges' lowest states is at 1.64 eV from the valence band's edge.", "In the search for starts this pair at -2 lay above its separated parts at every Fermi level, so there it isn't bound, and would last only while they can't move."]}, "run_times": ["HSE06 relaxation and search for lower electronic states in our DFT code, 3 runs (190 atoms): 20 to 27 s each on one H100.", "HSE06 in our DFT code: both charges' relaxations, the points of both curves, and the searches for lower electronic states (190 atoms): 179 s on one H100.", "HSE06 relaxation of the perfect supercell, and band edges in the primitive cell, in our DFT code (190 atoms): 22 s on one H200.", "HSE06 electron–phonon couplings with the band edges in our DFT code (190 atoms): 117 s on one H100.", "DD-r²SCAN in our DFT code: both charges' relaxations, the points of both curves, and the searches for lower electronic states (190 atoms): 223 s on one H100.", "DD-r²SCAN relaxation of the perfect supercell, and band edges in the primitive cell, in our DFT code (190 atoms): 14 s on one H200.", "HISS in our DFT code: both charges' relaxations, the points of both curves, and the searches for lower electronic states (190 atoms): 226 s on one H100.", "HISS relaxation of the perfect supercell, and band edges in the primitive cell, in our DFT code (190 atoms): 28 s on one H200.", "r²SCAN in our DFT code: both charges' relaxations, the points of both curves, and the searches for lower electronic states (190 atoms): 643 s on 32 vCPUs (Intel Xeon 6975P-C).", "r²SCAN relaxation of the perfect supercell, and band edges in the primitive cell, in our DFT code (190 atoms): 12 s on 32 vCPUs (AMD EPYC)."]}